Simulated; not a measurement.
{"formula": "Sr3Mn2N4", "space_group": "Pnna", "property": "relaxed structure and formation energy", "method": {"name": "r²SCAN", "program": "dft", "known_error": "On compounds other than oxides and halides in our tests, it missed measured formation enthalpies by 0.06 eV per atom and volumes by 1.6% on average. Its competing phases and elements may have used any of our builds. Put on one zero, their energies agreed within 0.13 meV per atom in nine of ten, but about one magnetic run in fifty ended in another state."}, "notes": ["A learned potential took the relaxation's first steps, and DFT finished it. No distortion of lower symmetry was looked for, except any that an order of spins or orbitals brings, so the crystal may be unstable against one.", "The hull is built from a list of measured and predicted phases of these elements, in the same method. Most of those were relaxed by a learned potential and then loosely by DFT, which in a few left the potential's cell as it was.", "In our tests the cohesive energies of 22 transition metals missed by 0.4 eV per atom on average, and a compound carries its elements' errors in proportion.", "A label such as Sr1 counts that element's sites, in the structure's order.", "The formation energy is relative to fcc Sr (ferromagnetic in r²SCAN, unlike the real metal; the moments lower that metal by about 8 meV per Sr atom), antiferromagnetic δ-Mn (lower in r²SCAN than its usual form) and N₂ molecules.", "Its gap is called direct or indirect in the zone of the magnetic cell, which is twice as large as the crystal's primitive cell and folds its bands.", "r²SCAN can choose the wrong magnetic order, or give one to a crystal that really has none."], "caution": "Some of these results are doubtful; see the notes after them.", "structure": {"cell": {"a": 5.852, "b": 10.029, "c": 9.561}, "sites": [["Sr", "4c", 0.25, 0, 0.0993], ["Sr", "8e", 0.1075, 0.1581, 0.4151], ["Mn", "4c", 0.25, 0, 0.7659], ["Mn", "4d", 0.6323, 0.25, 0.25], ["N", "8e", 0.0138, 0.0818, 0.666], ["N", "8e", 0.1397, 0.6382, 0.6304]], "relaxed_in": "r²SCAN", "before_relaxation": {"source": "a calculated one from the Materials Project", "space_group": "Pnna", "cell": {"a": 5.913, "b": 9.873, "c": 9.601}, "sites": [["Sr", "4c", 0.25, 0, 0.0969], ["Sr", "8e", 0.1149, 0.1576, 0.4162], ["Mn", "4c", 0.25, 0, 0.764], ["Mn", "4d", 0.6523, 0.25, 0.25], ["N", "8e", 0.017, 0.0853, 0.6669], ["N", "8e", 0.133, 0.6403, 0.6314]]}}, "values": {"formation_energy_eV_per_atom": -0.838, "energy_above_hull_meV_per_atom": 9, "cohesive_energy_eV_per_atom": 4.28, "band_gap_eV": 0.5, "gap_is_direct": false, "least_direct_gap_eV": 0.55, "density_g_per_cm3": 5.08, "volume_Å3_per_atom": 15.59, "magnetic_order": "antiferromagnetic", "kind_of_order_is_decided_in_this_method": true, "net_moment_μB_per_formula_unit": 0.0, "dimensions_of_bonding": 3, "is_polar": false, "nearest_neighbours_Å": {"Mn–N": 1.82, "Sr–N": 2.54}, "neighbours": {"Sr1": "6 N (4 at 2.68 and 2 at 2.84 Å)", "Sr2": "6 N (4 at 2.54 to 2.63 and 2 at 3.09 to 3.26 Å) and 1 Mn at 3.14 Å [1 more N at 3.64 Å]", "Mn1": "4 N (2 at 1.82 and 2 at 1.87 Å) and 2 Mn at 2.60 Å [MnN₄ tetrahedron, angles 102 to 119°]", "Mn2": "4 N (2 at 1.99 and 2 at 2.08 Å) and 2 Mn at 2.60 Å [MnN₄, with angles of 89, 100, 117 and 139°]", "N1": "2 Mn at 1.87 and 1.99 Å (85° apart) and 4 Sr at 2.58 to 2.84 Å", "N2": "2 Mn at 1.82 and 2.08 Å (83° apart) and 5 Sr (3 at 2.54 to 2.68 and 2 at 3.09 to 3.26 Å)"}, "shortest_distances_of_other_pairs_Å": {"Sr–Sr": 3.35}, "lowest_mixture_of_other_formulas": [{"formula": "Sr3MnN3", "space_group": "P6_3/m", "share_of_atoms": 0.556, "formation_energy_eV_per_atom": -0.883, "structure_is_from": "the Materials Project"}, {"formula": "Sr2MnN3", "space_group": "P-1", "share_of_atoms": 0.286, "formation_energy_eV_per_atom": -0.923, "structure_is_by_analogy": true}, {"formula": "Mn3N2", "space_group": "I4/mmm", "share_of_atoms": 0.159, "formation_energy_eV_per_atom": -0.585, "structure_is_from": "the Materials Project"}], "energy_above_that_mixture_meV_per_atom": 9}, "notes_on_the_results": {"notes": ["Through its 6 N, Sr1 shares faces with 2 Sr, edges with 4 Sr and 3 Mn, and corners with 8 Sr (Sr–N–Sr 114 to 159°) and 6 Mn. Through its 6 N, Sr2 shares a face with 1 Sr, edges with 6 Sr and 3 Mn, and corners with 6 Sr (Sr–N–Sr 114 to 159°) and 6 Mn. Through its 4 N, Mn1 shares edges with 5 Sr and 2 Mn, and corners with 8 Sr. Through its 4 N, Mn2 shares edges with 4 Sr and 2 Mn, and corners with 10 Sr.", "Another structure of this formula, one from the Materials Project in space group C2/c, lies 94 meV per atom above the crystal.", "Without a U, the gap in r²SCAN of a compound with moments on an open d shell can be several times too narrow."]}, "run_times": {"relaxation_and_ground_state": ["The learned potential PET-OMat, first guess at the structure, which DFT may not use (36 atoms): 14 s on 4 vCPUs (AMD EPYC).", "r²SCAN single point (36 atoms, 16 k-points, spin-polarised): 49 s on 4 vCPUs (AMD EPYC).", "r²SCAN single point, 49 runs (spin-polarised): from 27 s to 3.5 min (both of those: 36 atoms, 90 k-points, light settings) on 16 vCPUs (AMD EPYC), summing to 57 min.", "r²SCAN relaxation, 2 runs (36 atoms, spin-polarised, 7 steps): 40 s (45 k-points) and 97 s (72 k-points) on 16 vCPUs (AMD EPYC).", "r²SCAN single point with band energies, 3 runs (72 atoms, 96 k-points, spin-polarised): from 2.8 min (bands at 20 k-points) to 4.0 min (bands at 74 k-points) on 16 vCPUs (AMD EPYC), summing to 10 min.", "Together these used 19 vCPU-hours."]}}